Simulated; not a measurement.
{"formula": "Rh2AuSn4", "space_group": "R-3m", "property": "surface energy and work function", "of": {"face": "(1 0 -1 1)", "termination": "Sn, with Sn at 0.69 Å and Rh at 1.06 Å beneath it as cut"}, "method": {"name": "r²SCAN on a slab", "program": "dft", "known_error": "In our r²SCAN tests, work functions were 0.2 eV too low on average and up to 0.7 (37 faces of 16 crystals), and five elements' mean surface energies within 21% of measurement; compounds' are untested."}, "notes": ["The surface stress is rough: in our test on one face of a metal, it went from 0.8 to 1.9 N/m with the mesh and the thickness.", "The cut breaks 12.4 Sn–Sn (3.03 to 3.35 Å), 9.9 Rh–Sn (2.67 to 2.75 Å) and 5.0 Au–Sn (2.89 Å) bonds per nm², for the two new faces together.", "The slab is bare and stoichiometric. A learned potential (PET-OMat) chose its cut and starting positions, from which r²SCAN relaxed it. A reconstruction may have been missed, and no other thickness was tried.", "The values leave out spin–orbit coupling."], "values": {"surface_energy_J_per_m2": 0.89, "work_function_eV": 4.43, "tensile_surface_stress_averaged_over_directions_N_per_m": 0.0, "outer_atoms_move_out_from_slab_middle_A": {"Sn": -0.35}}, "structure": {"cell": {"a": 4.251, "c": 28.135}, "sites": [["Rh", "6c", 0, 0, 0.0982], ["Au", "3a", 0, 0, 0], ["Sn", "6c", 0, 0, 0.1981], ["Sn", "6c", 0, 0, 0.3873]], "relaxed_in": "r²SCAN", "starting_structure": "a calculated one from the Alexandria database", "slab": {"atoms": 28, "thickness_A": 14.6, "surface_cell": {"a": 4.25, "b": 9.69, "gamma": 102.7}}}, "ground_state": {"method": "r²SCAN", "program": "dft", "energy_above_hull_meV_per_atom": 8, "magnetic_order": "none"}, "run_times": {"this_property": ["The learned potential PET-OMat, first guess at the structure, which DFT may not use (7 atoms): 13 s on 4 vCPUs (AMD EPYC).", "The learned potential PET-OMat, screening and relaxations of candidate slabs, 3 runs (at most 112 atoms): from 26 s (1 face) to 3.1 min (13 faces) on 16 vCPUs (AMD EPYC), summing to 4.6 min.", "r²SCAN relaxation in a fixed cell, 2 runs (cell with vacuum): 24 s (14 atoms, 81 k-points, 4 steps) and 4.7 min (28 atoms, 36 k-points, 5 steps) on 4 vCPUs (AMD EPYC).", "r²SCAN relaxation in a fixed cell (28 atoms, 36 k-points, cell with vacuum, 6 steps): 91 s on 16 vCPUs (Intel Xeon).", "r²SCAN single point, 5 runs: from 17 s (14 atoms, 169 k-points, cell with vacuum) to 4.3 min (28 atoms, 78 k-points, cell with vacuum) on 4 vCPUs, summing to 12 min.", "r²SCAN single point (28 atoms, 78 k-points, cell with vacuum): 53 s on 16 vCPUs (AMD EPYC).", "Together these used 3.0 vCPU-hours.", "These runs were for 3 cuts of its faces together."]}}